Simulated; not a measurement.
{"formula": "CaBi2Te4", "space_group": "R-3m", "property": "phonon spectrum", "method": {"name": "harmonic phonons by finite displacements in r²SCAN+rVV10", "program": "The DFT code for the forces and phonopy 4.13 for the interpolation, with our own scripts for the force constants and sums", "known_error": "In our tests of r²SCAN on insulators without moments, the highest optical frequency at Γ, without any longitudinal shift, was typically 1.3% from the measured one (91 crystals) and the entropy at 298 K 1.2% (62), with nine in ten within about 6 and 4%, but one soft polar mode was 30% too low."}, "notes": ["The force constants are from frozen waves at 4 distinct wavevectors, on a superlattice that is at least 8 Å across.", "The LO–TO splitting is from Born charges and ε∞ found by perturbation theory with r²SCAN.", "The optical frequencies at Γ are without the shift of the longitudinal modes.", "The sums over the modes are given whether or not the crystal survives to each temperature, and leave out anharmonicity and thermal expansion.", "An instability between the calculated wavevectors could be missed, as could a weak one to a uniform strain.", "The Debye temperature is that of a Debye spectrum with the same mean frequency, and can lie far from the usual one, which rests on the sound waves.", "The dispersion's lines are in the reciprocal axes of the conventional cell, and run from Γ up to the wave that doubles the primitive cell. A point with * is interpolated, which is least sure for the lowest branches, and can make a real mode imaginary. At ζ = 0 the longitudinal modes have their shift for that direction. On a superlattice under 10 Å across, a low mode with * can be off by half or more, as one was in our test of HfVGe.", "Wavevectors q are in the reciprocal axes of the conventional cell.", "The vibrations are calculated without spin–orbit coupling, which can shift them with such heavy atoms.", "The remaining notes are on the crystal's structure and ground state.", "Without spin–orbit coupling, the gap in r²SCAN+rVV10 of a compound of Pb, Bi or Po can be far wider than the real one, as it is in PbTe and Bi₂Te₃.", "With spin–orbit coupling a gap in r²SCAN+rVV10 is usually too narrow, so it needn't be nearer the real one than the gap without."], "caution": "Some of these results are doubtful; see the notes after them.", "values": {"has_imaginary_modes": false, "highest_frequency_cm-1": 221, "optical_frequencies_at_gamma_cm-1": [27, 27, 44, 55, 55, 82, 82, 90, 102, 102, 109, 109, 118, 142, 149, 160, 160, 200], "highest_longitudinal_frequency_at_gamma_cm-1": 221, "frequencies_at_zone_boundary_cm-1": {"q = (0, 0, 3/2)": [15, 15, 20, 25, 25, 38, 58, 58, 78, 78, 97, 106, 106, 107, 107, 117, 147, 149, 160, 160, 221], "q = (1/2, 0, 1/2)": [39, 40, 46, 46, 60, 66, 66, 74, 82, 92, 95, 95, 98, 104, 108, 112, 126, 129, 164, 167, 191], "q = (0, 1/2, 1)": [42, 42, 44, 44, 59, 66, 67, 74, 79, 92, 95, 100, 101, 101, 105, 112, 128, 128, 164, 167, 191]}, "dispersion_cm-1": {"(ζ, 0, 0)": {"ζ = 0": [0, 0, 0, 27, 27, 44, 55, 73, 82, 82, 90, 102, 109, 109, 118, 122, 142, 149, 160, 176, 200], "ζ = 3/8*": [40, 41, 44, 44, 59, 65, 66, 78, 83, 91, 94, 96, 102, 103, 109, 114, 127, 131, 163, 167, 189], "ζ = 3/4*": [34, 38, 39, 41, 53, 59, 60, 79, 84, 86, 98, 98, 104, 107, 115, 122, 131, 135, 162, 173, 185], "ζ = 9/8*": [22, 26, 31, 31, 38, 45, 58, 73, 80, 86, 97, 103, 106, 112, 114, 117, 141, 143, 160, 175, 195], "ζ = 3/2": [42, 42, 44, 44, 59, 66, 67, 74, 79, 92, 95, 100, 101, 101, 105, 112, 128, 128, 164, 167, 191]}, "(ζ, ζ, 0)": {"ζ = 0": [0, 0, 0, 27, 27, 44, 55, 73, 82, 82, 90, 102, 109, 109, 118, 122, 142, 149, 160, 176, 200], "ζ = 1/6*": [37, 41, 43, 44, 54, 60, 66, 77, 81, 91, 95, 99, 101, 107, 116, 121, 128, 131, 163, 173, 183], "ζ = 1/4*": [43, 43, 49, 52, 61, 61, 72, 77, 85, 90, 91, 100, 102, 103, 109, 113, 121, 123, 166, 172, 183], "ζ = 1/3*": [42, 44, 50, 51, 66, 66, 66, 86, 87, 92, 92, 96, 102, 104, 104, 107, 118, 118, 169, 178, 178], "ζ = 1/2": [42, 42, 44, 44, 59, 66, 67, 74, 79, 92, 95, 100, 101, 101, 105, 112, 128, 128, 164, 167, 191]}, "(0, 0, ζ)": {"ζ = 0": [0, 0, 0, 27, 27, 44, 55, 55, 82, 82, 95, 102, 102, 109, 109, 118, 147, 149, 160, 160, 221], "ζ = 3/8*": [5, 5, 7, 27, 27, 44, 56, 56, 82, 82, 96, 102, 102, 109, 109, 118, 147, 149, 160, 160, 221], "ζ = 3/4*": [10, 10, 13, 26, 26, 42, 57, 57, 80, 80, 96, 103, 103, 109, 109, 117, 147, 149, 160, 160, 221], "ζ = 9/8*": [13, 13, 18, 25, 25, 39, 58, 58, 79, 79, 97, 105, 105, 108, 108, 117, 147, 149, 160, 160, 221], "ζ = 3/2": [15, 15, 20, 25, 25, 38, 58, 58, 78, 78, 97, 106, 106, 107, 107, 117, 147, 149, 160, 160, 221]}}, "density_of_states": {"bin_width_cm-1": 20, "percent_of_modes": [0, 6, 19, 13, 19, 19, 9, 1, 9, 5, 0]}, "mean_frequency_cm-1": 95, "mean_frequency_by_element_cm-1": {"Ca": 161, "Bi": 70, "Te": 91}, "debye_temperature_of_the_mean_frequency_K": 183, "widest_gap_cm-1": 11, "branch_groups": [{"branches": 18, "range_cm-1": [0, 149], "kinetic_energy_percent": {"Te": 65, "Bi": 33}}, {"branches": 3, "range_cm-1": [160, 221], "kinetic_energy_percent": {"Ca": 87, "Te": 12}}], "zero_point_energy_meV_per_atom": 17.7, "vibrational_free_energy_meV_per_atom": {"50 K": 16, "100 K": 8, "200 K": -24, "298 K": -68, "600 K": -246, "1000 K": -542}, "vibrational_entropy_J_per_K_mol_atoms": {"50 K": 9.5, "100 K": 22.0, "200 K": 37.7, "298 K": 47.4, "600 K": 64.6, "1000 K": 77.3}, "isochoric_heat_capacity_J_per_K_mol_atoms": {"50 K": 14.3, "100 K": 21.0, "200 K": 23.8, "298 K": 24.4, "600 K": 24.8, "1000 K": 24.9}, "isochoric_specific_heat_at_298_K_J_per_g_K": 0.177, "mean_on_site_force_constant_N_per_m": {"Ca": 64, "Bi": 76, "Te": 69}, "rms_displacement_along_one_axis_at_298_K_Å": {"Ca": 0.11, "Bi": 0.118, "Te": 0.107}, "rms_displacement_along_one_axis_at_0_K_Å": {"Ca": 0.054, "Bi": 0.038, "Te": 0.041}, "rms_displacement_by_axis_at_298_K_Å": {"Ca": {"c": 0.116, "perpendicular to c": 0.107}, "Bi": {"c": 0.13, "perpendicular to c": 0.111}, "Te": {"c": 0.114, "perpendicular to c": 0.104}}}, "structure": {"cell": {"a": 4.423, "c": 42.693}, "sites": [["Ca", "3a", 0, 0, 0], ["Bi", "6c", 0, 0, 0.4251], ["Te", "6c", 0, 0, 0.1311], ["Te", "6c", 0, 0, 0.2898]], "relaxed_in": "r²SCAN+rVV10", "starting_structure": "a calculated one, made by putting other elements into a structure from the Materials Project or the Crystallography Open Database and relaxing it with the learned potential PET-OMat"}, "ground_state": {"method": "r²SCAN+rVV10", "program": "dft", "energy_above_hull_meV_per_atom": 23, "magnetic_order": "none"}, "notes_on_the_results": {"notes": ["The zone's boundary is listed only where a wave doubles the cell. The softest mode there has 50% of its kinetic energy on Bi and 46% on Te, and moves the atoms mostly perpendicular to c. Bi moves furthest.", "The displacements are rough, since they rest on long waves that slide layers, chains or molecules past one another."]}, "run_times": {"this_property": ["r²SCAN+rVV10 single point (7 atoms, 128 k-points): 11 s on 4 vCPUs (AMD EPYC).", "r²SCAN+rVV10 single point, 28 runs: from 8 s (7 atoms, 128 k-points) to 23 s (14 atoms, 64 k-points) on 16 vCPUs (AMD EPYC), summing to 7.6 min.", "r²SCAN DFPT permittivity and Born charges with their ground state (7 atoms, 98 k-points, 392-point k-mesh for the density and further k-points of its own for the field's response): 2.1 min on 4 vCPUs (AMD EPYC 9R45).", "phonopy, phonon spectrum and thermal properties from given force constants (7 atoms): 2 s on 4 vCPUs (AMD EPYC).", "phonopy, phonon density of states from given force constants (7 atoms): 2 s on 4 vCPUs (AMD EPYC).", "phonopy, phonon dispersion from given force constants (7 atoms): 1 s on 4 vCPUs (AMD EPYC).", "Together these used 2.2 vCPU-hours."]}}